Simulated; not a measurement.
{"formula": "SrGaAlS4", "space_group": "P4/nbm", "property": "point defect", "of": {"defect": "Li on Sr's site"}, "method": {"name": "HSE06 supercell at one k-point, with the atoms held where r²SCAN left them after a search in PBEsol, and corrected for its size", "program": "VASP 6.6.1, with our DFT code for the band gap and the permittivities, and pydefect 0.10.1 for the correction", "known_error": "Only two deep acceptors' levels were checked, which were 0.06 and 0.13 eV deeper than measured; it binds localised holes less deeply than our study in r²SCAN, by up to 2 eV in the widest gaps."}, "notes": ["Charges from +3 to −1 were calculated, in a supercell of 56 atoms whose images lie 11.9 Å apart. There, at one mean-value k-point, away from Γ, VASP relaxed 18 defect structures with PBEsol, and then, with r²SCAN, the best at each charge that the defect held. A relaxation stops, often at its first step in the second functional, once it is predicted to gain under 4 meV more in the first or 8 meV in the second, and that gain is counted. One that runs out of steps may have up to 50 meV left. The size correction (after Kumagai and Oba) uses a static permittivity of 7.9 to 9.5 by axis.", "This Li has no valence electron left to give once the defect's charge is −1, so at +1 the further holes are on the host's atoms. Only the nearest neighbours are listed, so longer bonds may be left out.", "The remaining notes are on the crystal's structure and ground state.", "The gap in r²SCAN is typically 20 to 30% too narrow, by our tests."], "caution": "Some of these results are doubtful; see the notes after them.", "structure": {"origin_choice": 2, "cell": {"a": 7.487, "c": 5.948}, "sites": [["Sr", "2a", 0.25, 0.25, 0], ["Ga", "2d", 0.75, 0.25, 0.5], ["Al", "2c", 0.75, 0.25, 0], ["S", "8m", 0.0873, 0.9127, 0.2445]], "relaxed_in": "r²SCAN", "starting_structure": "a calculated one, made by putting other elements into a structure from the Materials Project or the Crystallography Open Database and relaxing it with the learned potential PET-OMat"}, "values": {"host_band_gap_eV": 3.74, "stable_charges": null, "transition_levels": [{"charges": "+1/-1", "above_valence_band_eV": null, "below_conduction_band_eV": null}]}, "ground_state": {"method": "r²SCAN", "program": "our DFT code", "energy_above_hull_meV_per_atom": 21, "magnetic_order": "none"}, "notes_on_the_results": {"notes": ["VASP then ran HSE06 on four of the defect's structures and on the perfect cell, with the atoms held. Those are the states that were stable in r²SCAN or might become so, and the hybrid hasn't tested any other charge. The valence-band top is the perfect cell's highest level, moved by r²SCAN's step from its k-point to the true top, and the gap of 3.7 eV is HSE06's by our DFT code.", "As the Fermi level rises through the gap, the defect's charge seems to go from +1 to −1. (+1/−1) isn't settled: at a charge of 0, the study in r²SCAN, with self-interaction taken out, traps its hole, and the hybrid binds it less than that study does, and by under 0.6 eV if at all, on a structure from that study. Whatever that state's energy, the charges +1 and −1 cross 0.75 eV above the valence-band top and 3.00 eV below the conduction-band bottom, so the acceptor level is at least that deep. The charge of +1 may not be stable at all, since the state at a charge of 0 may lie lower.", "Counting from the valence-band top, the study from r²SCAN's energies, in the same gap, has (+1/0) at 0.56 eV; (0/−1) at 0.76 eV. That study's energy at a charge of 0 isn't plain r²SCAN's, whose self-interaction tends to spread a carrier. The trapped hole's energy is taken from its orbital, as calculated in the same structure without that carrier.", "At a charge of −1, it has 4 S at 2.71 to 2.78 Å and 4 Al at 3.79 to 3.86 Å, where Sr had 8 S at 3.16 Å and 4 Al at 3.74 Å (of which 4 S are now 3.82 to 3.91 Å away), and lies 1.1 Å off the site. At a charge of +1, it has 4 S at 2.61 to 3.04 Å and 2 Al at 3.19 to 3.28 Å, where Sr had 8 S at 3.16 Å and 4 Al at 3.74 Å (of which 2 Al are now 4.16 to 4.23 Å away and 4 S are now 3.46 to 3.53 Å away), and lies 0.8 Å off the site, and two S have formed a bond of 2.12 Å.", "With self-interaction taken out, the study in r²SCAN traps a hole 0.76 eV from the valence-band top, at a charge of 0. Methods can differ by half an eV or more on such a carrier, even on one structure.", "These further numbers aren't settled. A state at a charge of 0 isn't counted, since a carrier is bound less than in r²SCAN with its self-interaction taken out. If it is counted, then by HSE06's own states, at +1, 0 and −1, the metastable (0/−1) lies 0.33 eV above the valence-band top.", "HSE06 often makes so wide a gap too narrow, by a few tenths of an eV or, in the widest, by over 2 eV, so levels may lie further from one edge or both than is given, and one just inside the true gap may be missed."]}, "run_times": {"this_property": ["Our DFT code, r²SCAN single point (14 atoms, 36 k-points): 10 s on 4 vCPUs (AMD EPYC).", "Our DFT code, HSE06 single point with band energies (14 atoms, 16 k-points, bands at 2 k-points): 41 s on 16 vCPUs (AMD EPYC).", "Our DFT code, r²SCAN single point with band energies (14 atoms, 54 k-points, bands at 4 k-points): 9 s on 4 vCPUs (AMD EPYC).", "Our DFT code, r²SCAN DFPT Γ-point phonons, permittivity and Born charges with their ground state (14 atoms, 36 k-points, further k-points of its own for the field's response): 23 s on 16 vCPUs (AMD EPYC).", "pydefect, finite-size charge corrections, 30 runs: 2 to 4 s each on 4 vCPUs (Intel Xeon), summing to 64 s.", "Its runs, timed or not, include those on the perfect crystal, and the semilocal search for the defect's structures."]}}